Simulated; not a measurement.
{"formula": "Y6FeSi2S14", "space_group": "P3", "property": "orbital make-up of the electronic states", "method": {"name": "r²SCAN, with Löwdin's projections of the states", "program": "our DFT code", "known_error": "In our tests on 61 crystals, our DFT code and VASP agreed within 0.05 eV on a centre and 1 point on a share nine times in ten, but another choice of orbitals often changes a share by 10 to 60% of itself, and typically moves a centre by 0.1 eV, or by 0.3 for an early metal's d and 0.7 for a metal's p."}, "notes": ["Our DFT code projects the states on free atoms' orbitals, made orthogonal by Löwdin's method, and our own script averages over energy, so counts and shares are approximate.", "A shell's centre is the mean energy of the middle 80% of its filled states, over all its element's atoms, and its marks are the means around their 10% and 90% points. Its count includes its share of the bonds, so a formally empty shell has one too.", "Energies are from the valence-band top, and states are counted down to −12 eV, or −17 for Y 4d, Si 3p and S 3p. A shell may have gaps between its marks, so its centre is a mean and needn't be a level. Weight in a distant band can pull a mark far out, and the centre too.", "The shares of the highest filled and the lowest empty state are means over any states that are degenerate with them. Those within 0.3 eV can differ, since a flatter band nearby can outweigh that state.", "The rest of the states lies in shells that aren't named, such as most elements' outer s, or in no orbital, as between the atoms. Most metals' empty p shells aren't projected on, so their neighbours' counts and shares take in part of that weight.", "The d shell of Y is wide enough to take in part of the neighbours' states, so its weight in the filled states can be too high.", "The remaining notes are on the crystal's structure and ground state.", "r²SCAN can choose the wrong magnetic order, or give one to a crystal that really has none."], "caution": "The crystal's structure or ground state is in some doubt; see the notes after the results.", "structure": {"cell": {"a": 9.82, "c": 5.695}, "sites": [["Y", "3d", 0.1311, 0.358, 0], ["Y", "3d", 0.356, 0.2253, 0.4982], ["Fe", "1a", 0, 0, 0.7859], ["Si", "1b", "1/3", "2/3", 0.4159], ["Si", "1c", "2/3", "1/3", 0.9094], ["S", "1b", "1/3", "2/3", 0.7841], ["S", "1c", "2/3", "1/3", 0.278], ["S", "3d", 0.0927, 0.2463, 0.5449], ["S", "3d", 0.1057, 0.5832, 0.2678], ["S", "3d", 0.2478, 0.1568, 0.0244], ["S", "3d", 0.5233, 0.1057, 0.7617]], "relaxed_in": "r²SCAN", "starting_structure": "a calculated one from the Materials Project"}, "values": {"filled_shells": {"Y 4d": {"electrons_per_atom": 1.7, "centre_eV": null, "lower_mark_eV": null, "upper_mark_eV": -1.9}, "Fe 3d": {"electrons_per_atom": 6.3, "centre_eV": -3.11, "lower_mark_eV": -4.8, "upper_mark_eV": -0.3}, "Si 3p": {"electrons_per_atom": 2.2, "centre_eV": null, "lower_mark_eV": null, "upper_mark_eV": -3.7}, "S 3p": {"electrons_per_atom": 4.7, "centre_eV": -3.33, "lower_mark_eV": -5.6, "upper_mark_eV": -1.6}}, "shares_within_0.3_eV_of_the_valence_band_top_percent": {"Fe 3d": 76, "S 3p": 14, "Y 4d": 7, "the rest": 3}, "shares_within_0.3_eV_of_the_conduction_band_bottom_percent": {"Fe 3d": 73, "Y 4d": 12, "S 3p": 10, "the rest": 5}, "shares_of_the_highest_filled_state_percent": {"Fe 3d": 76, "S 3p": 15, "Y 4d": 6, "the rest": 3}, "shares_of_the_lowest_empty_state_percent": {"Fe 3d": 68, "Y 4d": 15, "S 3p": 11, "the rest": 5}}, "ground_state": {"method": "r²SCAN", "program": "our DFT code", "energy_above_hull_meV_per_atom": 0, "magnetic_order": "antiferromagnetic", "kind_of_order_is_decided_in_this_method": false}, "notes_on_the_results": {"notes": ["Part of Y 4d lies far down, among the s bands, which pull its lower mark down to −12.8 eV, and can pull its centre too, which comes out at −4.48 eV, so neither is given as a value.", "Part of Si 3p lies far down, among the s bands, which pull its lower mark down to −13.7 eV, and can pull its centre too, which comes out at −8.06 eV, so neither is given as a value.", "The remaining notes are on the crystal's structure and ground state.", "The magnetic order is undecided, since the lowest states are too close to rank with confidence.", "A distortion to a lower symmetry strains the crystal by up to 0.4% and shifts atoms by up to 0.04 Å, which is averaged out in the structure that is given.", "Without a U, the gap in r²SCAN of a compound with moments on an open d shell can be several times too narrow."]}, "run_times": {"this_property": ["Our DFT code, r²SCAN single point with density of states (46 atoms, 36 k-points, 252-point k-mesh for the density of states, spin-polarised): 23 min on 16 vCPUs (AMD EPYC)."]}}